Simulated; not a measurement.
{"formula": "UCu4Au", "space_group": "F-43m", "property": "Mössbauer parameters", "of": {"nucleus": "197Au"}, "method": {"name": "r²SCAN", "program": "dft", "known_error": "Those of linear gold(I) were 11 to 38% too small, and those of square-planar gold(III) up to 1.9 mm/s off, most of all where the measured one is near zero. These runs use the DFT code's usual PAW data, as the ground state did."}, "notes": ["The hyperfine field rests on the calculated magnetic order, leaves out its orbital and dipolar parts, which can be as large, and isn't given as a value. It has hardly been tested at this nucleus, and may be several times off.", "Spin–orbit coupling is left out, which can move the gradients at and beside U and Au. In our tests it moved some heavy elements' by next to nothing, and Bi's in Bi₂Se₃ by over half.", "The gradients are those of the magnetic state, whose order, uneven filling of the orbitals or slight distortion can give a site a gradient or an asymmetry that the structure's symmetry forbids.", "The line was fitted to shifts from −1.47 to +2.45 mm/s, so one outside that range may be further off.", "The remaining notes are on the crystal's structure and ground state.", "A partly filled 5f shell has several states in r²SCAN, and a calculation can end in one that is up to 0.1 eV per atom above the lowest, with another gap and another ranking of the magnetic orders. In our tests, r²SCAN's volumes for metals with moments on uranium ran from 4% too small to 7% too large.", "DFT can miss strong correlation in the 5f bands of uranium, so the real states at the Fermi level may be quite different.", "r²SCAN can give a metal moments that are too large, or that the real one lacks, and can choose the wrong order."], "caution": "The crystal's structure or ground state is in some doubt; see the notes after the results.", "structure": {"cell": {"a": 7.128}, "sites": [["U", "4a", 0, 0, 0], ["Cu", "16e", 0.6237, 0.6237, 0.6237], ["Au", "4c", 0.25, 0.25, 0.25]], "relaxed_in": "r²SCAN", "starting_structure": "a calculated one from the Materials Project"}, "values": {"sites": {"Au": {"isomer_shift_mm_per_s": null, "quadrupole_splitting_mm_per_s": -0.24, "Vzz_1e21_V_per_m2": -2.28, "asymmetry": 0, "Vzz_axis": "along ⟨111⟩ (towards a neighbouring U)", "contact_hyperfine_field_T": null}}}, "ground_state": {"method": "r²SCAN", "program": "dft", "energy_above_hull_meV_per_atom": 0, "magnetic_order": "antiferromagnetic"}, "notes_on_the_results": {"notes": ["The parameters are for atoms at rest. Velocities are for the γ ray of 77.3 keV. The splitting has the sign of eQVzz, for the ground level's tabulated quadrupole moment Q of +547 mb (Stone, IAEA, INDC(NDS)-0833, 2021).", "At Au the isomer shift comes out as +3.20 mm/s.", "At Au the calculation gives a contact hyperfine field of size 17.5 T.", "By Löwdin's projections in the DFT code, Au's d orbitals hold 9.56 electrons, and dxy + dx²−y² − (dxz + dyz)/2 − dz² is 0.00, with z along the axis of Vzz. These counts move charge from anions to cations, so they compare only between sites with like neighbours, and to about 0.03 electron. A positive imbalance makes Vzz more positive, but uneven p orbitals, which aren't counted, often outweigh it.", "The isomer shift is against a source in Pt, from the density at the nucleus by a straight line that is fitted to the measured shifts of 12 sites. It misses those by nearly a fifth of their range, so the shift isn't given as a value.", "The structure's symmetry would allow no gradient at Au, but the magnetic order, or a distortion too slight to be shown, breaks that symmetry.", "The remaining notes are on the crystal's structure and ground state.", "The ground state's moments on uranium are the spins alone, without the orbital moments that spin–orbit coupling brings. The real moments on uranium, and their order, may be quite different, and in many such metals they vanish.", "In its magnetic order, a distortion strains the crystal by up to 0.7% and shifts atoms by up to 0.02 Å, which is averaged out in the structure that is given."]}, "run_times": {"this_property": ["r²SCAN single point with electric field gradients (12 atoms, 1,323 k-points, spin-polarised): 88 s on 16 vCPUs (Intel Xeon).", "r²SCAN single point with electric field gradients on a coarser k-mesh as a check (12 atoms, 500 k-points, spin-polarised): 1.9 min on 4 vCPUs (Intel Xeon).", "r²SCAN single point (12 atoms, 500 k-points, spin-polarised): 49 s on 16 vCPUs (AMD EPYC).", "Together these used 44 vCPU-minutes."]}}